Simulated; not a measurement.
{"formula": "LaOF", "space_group": "R-3m", "property": "Seebeck coefficient against doping and temperature", "of": {"carriers": "holes"}, "method": {"name": "Boltzmann equation at a constant relaxation time, on r²SCAN's bands with spin–orbit coupling", "program": "The DFT code and BoltzTraP2 26.3.1", "known_error": "In our only tests with gaps over 1 eV in r²SCAN, on three oxides and TiCoSb, whose gaps reach 2.2 eV, it fell short of all 14 measured coefficients, typically by a third."}, "notes": ["BoltzTraP2 interpolated the bands from 110 k-points that symmetry leaves distinct, and misses further points near the edges by about 1 meV.", "Each mass is that of one parabolic band with as many holes and the same conductivity or Seebeck coefficient.", "While one sign of carrier conducts, the coefficient depends on how the relaxation time changes with energy, and not on its length. The second set of values has scattering in proportion to the density of states, which in doped crystals missed measurements by more, nearly always falling short, and sometimes had the wrong sign.", "Doping only moves the Fermi level in the static crystal's bands, which is crude at 10²¹ per cm³. Phonon drag and polarons are left out, and whether the crystal can be so doped or so heated isn't calculated.", "The remaining notes are on the crystal's structure and ground state.", "The gap in r²SCAN is typically 20 to 30% too narrow, by our tests."], "caution": "Some of these results are doubtful; see the notes after them.", "structure": {"cell": {"a": 4.049, "c": 20.224}, "sites": [["La", "6c", 0, 0, 0.2419], ["O", "6c", 0, 0, 0.1228], ["F", "6c", 0, 0, 0.3706]], "relaxed_in": "r²SCAN", "starting_structure": "a calculated one from the Materials Project"}, "values": {"net_doping_per_cm3": [1e+18, 1e+19, 1e+20, 1e+21], "seebeck_coefficient_microvolt_per_K": {"300 K": [702, 504, 305, 112], "600 K": [760, 562, 364, 166], "900 K": [790, 592, 393, 194]}, "seebeck_coefficient_with_scattering_by_density_of_states_microvolt_per_K": {"300 K": [697, 498, 300, 108], "600 K": [753, 555, 356, 158], "900 K": [779, 581, 382, 181]}, "seebeck_coefficient_by_axis_microvolt_per_K": {"a": {"300 K": [702, 504, 305, 112], "600 K": [760, 562, 364, 166], "900 K": [790, 591, 393, 193]}, "c": {"300 K": [721, 522, 324, 133], "600 K": [812, 615, 417, 230], "900 K": [931, 734, 537, 350]}}, "conductivity_over_relaxation_time_1e18_per_ohm_m_s": {"300 K": [0.012, 0.12, 1.2, 12], "600 K": [0.012, 0.12, 1.2, 12], "900 K": [0.011, 0.11, 1.1, 11]}, "conductivity_over_relaxation_time_by_axis_1e18_per_ohm_m_s": {"a": {"300 K": [0.019, 0.19, 1.9, 18], "600 K": [0.018, 0.18, 1.8, 18], "900 K": [0.017, 0.17, 1.7, 16]}, "c": {"300 K": [3.1e-05, 0.00031, 0.0031, 0.034], "600 K": [3.7e-05, 0.00037, 0.0037, 0.041], "900 K": [5.4e-05, 0.00054, 0.0054, 0.061]}}, "fermi_level_below_the_valence_band_top_eV": {"300 K": [-0.16, -0.1, -0.04, 0.05], "600 K": [-0.36, -0.24, -0.12, 0.03], "900 K": [-0.57, -0.39, -0.21, -0.01]}, "conductivity_mass_in_electron_masses": {"300 K": [2.3, 2.3, 2.3, 2.3], "600 K": [2.4, 2.4, 2.4, 2.4], "900 K": [2.5, 2.5, 2.5, 2.6]}, "seebeck_mass_in_electron_masses": {"300 K": [5.0, 5.0, 4.9, 4.1], "600 K": [4.0, 4.0, 3.9, 3.6], "900 K": [3.3, 3.3, 3.3, 3.0]}, "highest_power_factor_over_relaxation_time_1e10_W_per_m_K2_s": {"300 K": 17, "600 K": 32, "900 K": 40}, "doping_at_that_power_factor_per_cm3": {"300 K": 5e+20, "600 K": 9e+20, "900 K": 1e+21}, "seebeck_coefficient_at_that_power_factor_microvolt_per_K": {"300 K": 168, "600 K": 173, "900 K": 194}, "gap_of_these_bands_eV": 4.67}, "ground_state": {"method": "r²SCAN", "program": "dft", "energy_above_hull_meV_per_atom": 0, "magnetic_order": "none"}, "notes_on_the_results": {"notes": ["The bands have a gap of 4.67 eV, against a gap of 4.67 eV without spin–orbit coupling. r²SCAN puts empty f bands too low and filled ones too high, so these results would be unreliable if the narrow f bands of La lay near a band edge, which this calculation doesn't tell.", "Within 0.3 eV of their top, the valence bands have maxima at a point near k = (0.33, 0.33, 0.5) (2 valleys). Here k is in the reciprocal axes of the conventional cell. Valleys with a barrier of under 15 meV between them count as one.", "The values without an axis are for grains of all orientations side by side. It can conduct under 5% as well along c as it does at best, so the coefficient there is of little use.", "The highest power factor is sought among the dopings of 10¹⁷ to 10²¹ per cm³ that give the coefficient the carriers' own sign, and leave the Fermi level within 0.5 eV of the gap. At 900 K it is still rising at one of those limits."]}, "run_times": {"this_property": ["r²SCAN+SOC single point with band energies, 2 runs (6 atoms, 108 k-points): 7 s (bands at 58 k-points) and 7 s (bands at 72 k-points) on 16 vCPUs (AMD EPYC).", "BoltzTraP2, band interpolation and Boltzmann transport (6 atoms, 11 bands, 110 irreducible k-points): 8 s on 4 vCPUs (AMD EPYC).", "BoltzTraP2, band interpolation and search for valleys (6 atoms, 11 bands, 110 irreducible k-points): 3 s on 4 vCPUs (AMD EPYC).", "Together these used 4.5 vCPU-minutes."]}}